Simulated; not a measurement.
{"formula": "CsCdAmTe3", "space_group": "Cmcm", "property": "orbital make-up of the electronic states", "method": {"name": "r²SCAN+rVV10, with Löwdin's projections of the states", "program": "our DFT code", "known_error": "In our tests on 61 crystals, our DFT code and VASP agreed within 0.05 eV on a centre and 1 point on a share nine times in ten, but another choice of orbitals often changes a share by 10 to 60% of itself, and typically moves a centre by 0.1 eV, or by 0.3 for an early metal's d and 0.7 for a metal's p."}, "notes": ["Our DFT code projects the states on free atoms' orbitals, made orthogonal by Löwdin's method, and our own script averages over energy, so counts and shares are approximate.", "A shell's centre is the mean energy of the middle 80% of its filled states, over all its element's atoms, and its marks are the means around their 10% and 90% points. Its count includes its share of the bonds, so a formally empty shell has one too.", "In our tests against measurement (in arXiv:1505.05245 and arXiv:2007.11150), r²SCAN put the d states of Zn and Cd 1.6 to 3.2 eV too high.", "Energies are from the Fermi level, and states are counted down to −12 eV, or −17 for Cs 5p, Cd 4d, Am 6d, Te 5s and Te 5p. A shell may have gaps between its marks, so its centre is a mean and needn't be a level. Weight in a distant band can pull a mark far out, and the centre too.", "In reality the 5f states of Am are much changed by spin–orbit coupling and by correlation, which are left out, so their figures are only a rough guide.", "Densities of states are of both spins, and are converged to about 5%, except beside narrow peaks and in dips. Those at the Fermi level are averaged over about 0.1 eV, so beside a steep edge they take in its tail.", "The empty d shell of Cs isn't projected on, though those of Ca, Sr and Ba are. So the other atoms' figures take in part of that weight, and can read up to about a fifth higher than they would beside one of those three.", "The rest of the states lies in shells that aren't named, such as most elements' outer s, or in no orbital, as between the atoms. Most metals' empty p shells aren't projected on, so their neighbours' counts and shares take in part of that weight.", "The d shell of Am is wide enough to take in part of the neighbours' states, so its weight in the filled states and at the Fermi level can be too high.", "These states are calculated without spin–orbit coupling, which would split Cs 5p and Te 5p.", "The remaining notes are on the crystal's structure and ground state.", "Nearly all the compounds of Am from which the hull is built are copies of like elements' compounds, so a missing competing phase is likelier than usual.", "A partly filled 5f shell has several states in r²SCAN, and a calculation can end in one that is up to 0.1 eV per atom above the lowest, with another gap and another ranking of the magnetic orders. In our tests, r²SCAN's volumes for metals with moments on americium ran from 4 to 15% too large. In our tests against measurement, r²SCAN bound trivalent americium too weakly, by about 0.8 eV for each Am atom, and tetravalent by 0.4. So it can make americium divalent where it really isn't.", "The ground state's moments on americium are the spins alone, without the orbital moments that spin–orbit coupling brings. In trivalent americium, the usual kind, the orbital moment cancels the spin, so americium may really have no moment.", "DFT can miss strong correlation in the 5f bands of americium, so the real states at the Fermi level may be quite different.", "r²SCAN+rVV10 can give a metal moments that are too large, or that the real one lacks, and can choose the wrong order."], "caution": "The crystal's structure or ground state is in some doubt; see the notes after the results.", "values": {"filled_shells": {"Cs 5p": {"electrons_per_atom": 6.0, "centre_eV": -8.63, "lower_mark_eV": -8.9, "upper_mark_eV": -8.4}, "Cd 4d": {"electrons_per_atom": 10.0, "centre_eV": -8.65, "lower_mark_eV": -9.1, "upper_mark_eV": -8.4}, "Am 6d": {"electrons_per_atom": 2.1, "centre_eV": null, "lower_mark_eV": null, "upper_mark_eV": -1.3}, "Am 5f": {"electrons_per_atom": 6.6, "centre_eV": -0.7, "lower_mark_eV": -1.4, "upper_mark_eV": -0.3}, "Te 5s": {"electrons_per_atom": 1.7, "centre_eV": -10.54, "lower_mark_eV": -11.1, "upper_mark_eV": -7.9}, "Te 5p": {"electrons_per_atom": 4.7, "centre_eV": -1.87, "lower_mark_eV": -3.5, "upper_mark_eV": -0.9}}, "states_at_the_fermi_level_per_eV_per_atom": 0.43, "mean_states_per_eV_per_atom_in_ranges_from_the_fermi_level": {"−1.5 to 0 eV": 1.28, "−0.3 to 0 eV": 0.57, "0 to 0.3 eV": 0.4, "0 to 1.5 eV": 0.11}, "shares_at_the_fermi_level_percent": {"Am 5f": 63, "Te 5p": 32, "Am 6d": 2, "the rest": 2}, "states_at_the_fermi_level_per_eV_per_atom_of_its_element": {"Cd 4d": 0.007, "Am 6d": 0.062, "Am 5f": 1.62, "Te 5s": 0.003, "Te 5p": 0.28}}, "structure": {"cell": {"a": 4.573, "b": 16.602, "c": 11.96}, "sites": [["Cs", "4c", 0, 0.2528, 0.25], ["Cd", "4c", 0, 0.5397, 0.25], ["Am", "4a", 0, 0, 0], ["Te", "4c", 0, 0.9351, 0.25], ["Te", "8f", 0, 0.3734, 0.549]], "relaxed_in": "r²SCAN+rVV10", "starting_structure": "a guess, made by putting other elements into another crystal's structure, with its cell estimated from like compounds, by learned potentials and a fit to DFT's volumes"}, "ground_state": {"method": "r²SCAN+rVV10", "program": "our DFT code", "energy_above_hull_meV_per_atom": 2, "magnetic_order": "ferromagnetic", "kind_of_order_is_decided_in_this_method": false}, "notes_on_the_results": {"notes": ["Part of Am 6d lies far down, among the s bands, which pull its lower mark down to −10.7 eV, and can pull its centre too, which comes out at −3.63 eV, so neither is given as a value.", "Within 1.5 eV of the Fermi level the density of states, per eV and atom and averaged over about 0.1 eV, is highest (2.62) at −0.60 eV. It stays above half of that from −0.83 to −0.48 eV. Within 1.5 eV of the Fermi level it is lowest (0.000) at +1.20 eV.", "The remaining notes are on the crystal's structure and ground state.", "The magnetic order is undecided, since the lowest states are too close to rank with confidence."]}, "run_times": {"this_property": ["Our DFT code, r²SCAN+rVV10 single point with density of states (12 atoms, 192 k-points, 1,350-point k-mesh for the density of states, spin-polarised): 4.5 min on 16 vCPUs (Intel Xeon)."]}}